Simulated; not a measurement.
{"formula": "C13H11Br2NO3S2", "space_group": "P-1", "property": "effective masses", "method": {"name": "r²SCAN+rVV10 without spin–orbit coupling or phonons, as the bare bands' conductivity masses, averaged over each edge's carriers at 300 K", "program": "The DFT code and BoltzTraP2 26.3.1"}, "notes": ["A carrier's mass is the harmonic mean over directions.", "The distance to the next band is the least at one k-point, among the states within 0.1 eV of the edge.", "Coordinates of k are in the reciprocal axes of the conventional cell."], "caution": "The crystal's structure or ground state is in some doubt; see the notes after the results.", "structure": {"cell": {"a": 8.968, "b": 9.378, "c": 9.566, "alpha": 71.64, "beta": 81.48, "gamma": 86.62}, "sites": [["C", "2i", 0.0447, 0.2038, 0.4045], ["C", "2i", 0.0853, 0.7338, 0.0808], ["C", "2i", 0.1344, 0.867, 0.0953], ["C", "2i", 0.1427, 0.6839, 0.9615], ["C", "2i", 0.1737, 0.1359, 0.4864], ["C", "2i", 0.253, 0.7677, 0.8541], ["C", "2i", 0.2477, 0.951, 0.984], ["C", "2i", 0.2967, 0.0869, 1.0007], ["C", "2i", 0.3062, 0.8981, 0.8648], ["C", "2i", 0.3076, 0.0867, 0.4001], ["C", "2i", 0.3947, 0.1925, 0.9106], ["C", "2i", 0.4148, 0.6267, 0.2706], ["C", "2i", 0.4293, 0.3202, 0.9581], ["H", "2i", -0.0518, 0.2266, 0.4784], ["H", "2i", -0.0129, 0.8682, 0.6564], ["H", "2i", -0.0122, 0.8747, 0.2701], ["H", "2i", 0.0823, 0.3097, 0.3208], ["H", "2i", 0.1036, 0.5806, 0.9526], ["H", "2i", 0.2475, 0.1114, 0.1013], ["H", "2i", 0.2738, -0.0062, 0.3658], ["H", "2i", 0.3445, 0.1775, 0.2987], ["H", "2i", 0.3919, 0.9603, 0.7793], ["H", "2i", 0.3983, 0.0497, 0.4675], ["H", "2i", 0.4236, 0.4977, 0.126], ["O", "2i", 0.0833, 0.9196, 0.2076], ["O", "2i", 0.1706, 0.1194, 0.6192], ["O", "2i", 0.3704, 0.3482, 0.0713], ["N", "2i", 0.4614, 0.5924, 0.143], ["S", "2i", 0.2966, 0.5294, 0.4111], ["S", "2i", 0.4946, 0.2108, 0.7347], ["Br", "2i", 0.0612, 0.3842, 0.7718], ["Br", "2i", 0.3262, 0.7013, 0.6881]], "relaxed_in": "r²SCAN+rVV10", "starting_structure": "a measured one from the Crystallography Open Database"}, "values": {"electron_mass_mₑ": 9.4, "electron_masses_by_direction_mₑ": {"at 5° from b": 3.9, "at 12° from [10−1]": 24, "at 16° from [101]": 41}, "electron_density_of_states_mass_mₑ": 9.6, "effective_density_of_conduction_states_at_300_K_per_cm3": 7.5e+20, "conduction_bottom_at": "near k = (0.35, 0.48, 0.51)", "distance_to_the_next_conduction_band_eV": 0.01, "hole_mass_mₑ": 4.5, "hole_masses_by_direction_mₑ": {"at 8° from b": 2.8, "at 15° from [10−1]": 5.1, "at 22° from [101]": 9.6}, "hole_density_of_states_mass_mₑ": 4.6, "effective_density_of_valence_states_at_300_K_per_cm3": 2.5e+20, "valence_top_at": "zone-boundary point k = (0, 0.5, 0)", "distance_to_the_next_valence_band_eV": 0.01}, "ground_state": {"method": "r²SCAN+rVV10", "program": "dft", "energy_above_hull_meV_per_atom": 264, "magnetic_order": "none"}, "notes_on_the_results": {"notes": ["The remaining notes are on the crystal's structure and ground state.", "In our tests on crystals of molecules, so narrow a gap in r²SCAN+rVV10 was typically 25 to 40% narrower than HSE06's, which may itself be too narrow."], "on_the_method": {"known_error": "We have no test on crystals of molecules or on bands as narrow as its electrons' and holes', whose masses depend strongly on the functional, and whose real carriers often hop as small polarons."}}, "run_times": {"this_property": ["r²SCAN+rVV10 single point with band energies, 6 runs (64 atoms, 18 k-points): from 21 s (bands at 42 k-points) to 3.0 min (bands at 320 k-points) on 16 vCPUs, summing to 7.7 min.", "BoltzTraP2, band interpolation and Boltzmann transport (64 atoms, 7 bands, 361 irreducible k-points): 6 s on 4 vCPUs (AMD EPYC).", "Together these used 2.1 vCPU-hours."]}}